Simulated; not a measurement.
{"formula": "Ba4In2Te2Se5", "space_group": "P4/mbm", "property": "point defect", "of": {"defect": "Se on Te's site"}, "method": {"name": "HSE06 supercell at one k-point, with the atoms held where r²SCAN+rVV10 left them after a search in PBEsol, and corrected for its size", "program": "VASP 6.6.1, with our DFT code for the band gap and the permittivities, and pydefect 0.10.1 for the correction", "known_error": "This sort of defect wasn't checked systematically, but donors' levels deeper than 0.1 eV were 0.3 eV from measured ones on average, and anion vacancies' 0.5 eV; it binds localised holes less deeply than our study in r²SCAN, by up to 2 eV in the widest gaps."}, "notes": ["Charges from +2 to −2 were calculated, in a supercell of 52 atoms whose images lie 12.2 Å apart. There, at one mean-value k-point, away from Γ, VASP relaxed 17 defect structures with PBEsol, and then, with r²SCAN+rVV10, the best at each charge that the defect held. A relaxation stops, often at its first step in the second functional, once it is predicted to gain under 4 meV more in the first or 8 meV in the second, and that gain is counted. One that runs out of steps may have up to 50 meV left. The size correction (after Kumagai and Oba) uses a static permittivity of 13.3 to 14.2 by axis.", "An electron that might trap itself beside it wasn't sought. Only the nearest neighbours are listed, so longer bonds may be left out.", "The remaining notes are on the crystal's structure and ground state.", "The gap in r²SCAN+rVV10 is typically 20 to 30% too narrow, by our tests.", "With spin–orbit coupling a gap in r²SCAN+rVV10 is usually too narrow, so it needn't be nearer the real one than the gap without."], "caution": "Some of these results are doubtful; see the notes after them.", "structure": {"cell": {"a": 8.605, "c": 11.338}, "sites": [["Ba", "4e", 0, 0, 0.2867], ["Ba", "4g", 0.155, 0.655, 0], ["In", "4f", 0, 0.5, 0.345], ["Te", "4h", 0.1815, 0.6815, 0.5], ["Se", "2a", 0, 0, 0], ["Se", "8k", 0.3408, 0.8408, 0.1977]], "relaxed_in": "r²SCAN+rVV10", "starting_structure": "a calculated one from the Materials Project"}, "values": {"host_band_gap_eV": 2.67, "stable_charges": null, "transition_levels": [{"charges": "0/-2", "above_valence_band_eV": null, "below_conduction_band_eV": null}]}, "ground_state": {"method": "r²SCAN+rVV10", "program": "our DFT code", "energy_above_hull_meV_per_atom": 0, "magnetic_order": "none"}, "notes_on_the_results": {"notes": ["VASP then ran HSE06 on three of the defect's structures and on the perfect cell, with the atoms held. Those are the states that were stable in r²SCAN or might become so, and the hybrid hasn't tested any other charge. The valence-band top is the perfect cell's highest level, moved by r²SCAN's step from its k-point to the true top, and the gap of 2.7 eV is HSE06's by our DFT code. These values leave out spin–orbit coupling, which narrows the ground state's gap by 0.14 eV.", "The study in r²SCAN has these doubts. At a charge of −2, but for the move of the conduction-band bottom to HSE06's, electrons are bound hardly more deeply than in the perfect crystal, if at all, and may lie on the host. So that charge isn't counted. Whether a charge more negative than 0 is stable isn't known, since that turns on an energy that this method can't give. The hybrid ran only on its structures, so a level beside a charge of −2 isn't settled here either.", "As the Fermi level rises through the gap, the defect's charge seems to go from 0 to −2. (0/−2) isn't settled: at a charge of −1, its hole might trap itself in so polar a crystal, and no distortion that would trap it was calculated. Whatever that state's energy, the charges 0 and −2 cross 2.52 eV above the valence-band top and 0.15 eV below the conduction-band bottom. The charge of 0 may not be stable at all, since the state at a charge of −1 may lie lower. No positive state was found to be stable in the gap (though the crossing (+1/0) lies only 0.02 eV inside the valence band).", "Counting from the valence-band top, the study from r²SCAN+rVV10's energies, in the same gap, has (+1/0) at 0.14 eV; (0/−2) unsettled at 2.43 eV. That study's energy at a charge of +1 isn't plain r²SCAN's, whose self-interaction tends to spread a carrier. The trapped hole's energy is taken from its orbital, as calculated in the same structure without that carrier. Not all of that study's levels are settled.", "At a charge of 0, it has 2 In at 2.64 Å, where Te had 2 In at 2.82 Å. At a charge of −2, it has 2 In at 2.63 Å, where Te had 2 In at 2.82 Å.", "HSE06 often makes so wide a gap too narrow, by a few tenths of an eV or, in the widest, by over 2 eV, so levels may lie further from one edge or both than is given, and one just inside the true gap may be missed.", "The remaining notes are on the crystal's structure and ground state.", "The ground state's band edges weren't searched for again with spin–orbit coupling, so its gap with that may be too wide."]}, "run_times": {"this_property": ["Our DFT code, r²SCAN single point, 2 runs (26 atoms): 15 s (18 k-points) and 37 s (54 k-points) on 4 vCPUs (Intel Xeon 6975P-C).", "Our DFT code, r²SCAN single point with band energies, 3 runs (26 atoms, 18 k-points): from 27 s (bands at 4 k-points) to 97 s (bands at 16 k-points) on 4 vCPUs, summing to 2.8 min.", "Our DFT code, r²SCAN single point with band energies (26 atoms, 18 k-points, bands at 25 k-points): 4 s on one H100 GPU.", "Our DFT code, HSE06 single point with band energies (26 atoms, 18 k-points, bands at 3 k-points): 3.9 min on 32 vCPUs (AMD EPYC).", "Our DFT code, r²SCAN single point with band energies (26 atoms, 32 k-points, bands at 4 k-points): 33 s on 4 vCPUs (Intel Xeon 6975P-C).", "Our DFT code, r²SCAN DFPT Γ-point phonons, permittivity and Born charges with their ground state (26 atoms, 36 k-points, further k-points of its own for the field's response): 2.1 min on 16 vCPUs (AMD EPYC).", "pydefect, finite-size charge corrections, 25 runs: 2 to 4 s each on 4 vCPUs (AMD EPYC), summing to 64 s.", "Its runs, timed or not, include those on the perfect crystal, and the semilocal search for the defect's structures."]}}